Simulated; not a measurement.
{"formula": "Ba7SrTi8O24", "space_group": "I4mm", "property": "barrier to an ion's migration", "of": {"ion": "O", "charge": -2, "mechanism": "vacancy", "path": "the easiest"}, "method": {"name": "HSE06 in a supercell, on paths from nudged elastic bands in the learned potential PET-MAD", "program": "The DFT code, with UPET 0.3.1 and ASE 3.30 for the paths", "known_error": "In our tests on 21 barriers of charged defects in insulators, nearly all of them vacancies, HSE06 missed the measured one by 0.16 eV on average and was too low in 17, where r²SCAN missed by 0.13 eV."}, "notes": ["The barrier is the least energy, above the lowest form of one isolated vacancy, at which the hops that were found join into an endless path. The energy to make the vacancy, its binding to other defects, and zero-point motion are left out.", "The supercell has 80 atoms and repeats every 9.9 Å, with the crystal's lattice held. The vacancy is made by removing O²⁻, against a uniform background charge, so no polaron goes with it. The lattice is r²SCAN's, and HSE06's own could give another barrier. The potential has no notion of charge, so its own energies may be those of another charge.", "The potential's own values come from structures that the learned potential PET-MAD relaxed and DFT didn't. The potential was trained on r²SCAN, and has no notion of charge.", "HSE06 samples the supercell's whole zone with one special k-point.", "An element's sites are numbered in the order in which the structure lists them.", "Fixed settings of the search for hops, unless a run says otherwise: BFGS relaxes the defect's forms to 0.015 eV/Å or for 150 steps, whichever comes first. A band starts with 5 to 9 images between its ends, and has springs of 1 eV/Å² and the improved tangent. FIRE moves it to 0.3 eV/Å or for 25 steps, and then, with its top image climbing and looser limits for the others, to 0.04 eV/Å or for 80 steps. A band that passes a resting place is split there. A top image that hasn't settled is then moved on its own, by BFGS. A hop is given up if its ends relax to other places, if over 0.12 eV/Å is left on its top image, or if an atom jumps over 2.2 Å between images. In a larger cell BFGS relaxes each form and saddle to 0.01 eV/Å or for 110 steps, with a saddle kept from moving along its band. Any band still running 120 minutes into the search is stopped, and so is any relaxation at 180 minutes.", "Fixed settings of DFT's correction of a hop: it takes up to 10 quasi-Newton steps, which start from the potential's force constants and move no atom over 0.2 Å. They end once the next is predicted to change the energy by under 0.02 eV, or 0.06 after the last that is allowed, and that change is added. A saddle whose first forces reach 0.15 eV/Å (rms) is also tested by a step off it, if any step is left. HSE06 takes its own such steps after the semilocal functional's, from that one's geometry and force constants wherever it has settled the cell.", "The remaining notes are on the crystal's structure and ground state.", "The gap in r²SCAN is typically 20 to 30% too narrow, by our tests."], "caution": "Some of these results are doubtful; see the notes after them.", "structure": {"cell": {"a": 7.928, "c": 16.353}, "sites": [["Ba", "2a", 0, 0, 0], ["Ba", "2a", 0, 0, 0.2486], ["Ba", "2a", 0, 0, 0.4981], ["Ba", "4b", 0, 0.5, 0.2488], ["Ba", "4b", 0, 0.5, 0.499], ["Sr", "2a", 0, 0, 0.7528], ["Ti", "8c", 0.2482, 0.2482, 0.6292], ["Ti", "8c", 0.2489, 0.2489, 0.8774], ["O", "8c", 0.2455, 0.2455, 0.7406], ["O", "8c", 0.2494, 0.2494, 0.9894], ["O", "8d", 0.2466, 0, 0.8671], ["O", "8d", 0.2481, 0, 0.6189], ["O", "8d", 0.251, 0, 0.1201], ["O", "8d", 0.2511, 0, 0.3679]], "relaxed_in": "r²SCAN", "starting_structure": "an ordered model of a disordered alloy, made by putting other elements into a structure from the Materials Project or the Crystallography Open Database and relaxing it with the learned potential PET-OMat"}, "values": {"barrier_eV": 0.56, "path_crosses_the_crystal": "in the ab plane", "hops_calculated_in_DFT": [{"between": "O3 and O3", "length_Å": 2.77, "direction": "along ⟨110⟩", "saddle_above_the_lowest_form_eV": 0.35}, {"between": "O1 and O4", "length_Å": 2.78, "direction": "along ⟨201⟩", "saddle_above_the_lowest_form_eV": 0.44}, {"between": "O1 and O3", "length_Å": 2.84, "direction": "along ⟨201⟩", "saddle_above_the_lowest_form_eV": 0.5}, {"between": "O4 and O5", "length_Å": 2.81, "direction": "along ⟨110⟩", "saddle_above_the_lowest_form_eV": 0.56}, {"between": "O2 and O6", "length_Å": 2.81, "direction": "along ⟨201⟩", "saddle_above_the_lowest_form_eV": 0.57}, {"between": "O2 and O4", "length_Å": 2.9, "direction": "along ⟨201⟩", "saddle_above_the_lowest_form_eV": 0.61}, {"between": "O3 and O6", "length_Å": 2.82, "direction": "along ⟨110⟩", "saddle_above_the_lowest_form_eV": 0.63}, {"between": "O2 and O5", "length_Å": 2.91, "direction": "along ⟨201⟩", "saddle_above_the_lowest_form_eV": 0.63}, {"between": "O1 and O5", "length_Å": 2.82, "direction": "along ⟨201⟩", "saddle_above_the_lowest_form_eV": 0.63}, {"between": "O3 and O2", "length_Å": 2.81, "direction": "along ⟨201⟩", "saddle_above_the_lowest_form_eV": 0.64}, {"between": "O1 and O6", "length_Å": 2.9, "direction": "along ⟨201⟩", "saddle_above_the_lowest_form_eV": 0.67}], "energy_above_the_lowest_form_eV": {"O3": 0.0, "O1": 0.0, "O2": 0.03, "O4": 0.03, "O5": 0.09, "O6": 0.1}, "neighbours_of_the_moving_ion": {"at_the_limiting_saddle": "1 Ti at 1.73 Å and 2 Ba at 2.49 to 2.56 Å", "nearest_other_atom_there": "O at 2.66 Å", "nearest_Ti_there_had_they_not_moved": "1.44 Å", "nearest_Ti_when_it_is_on_its_lattice_site": "2 at 2.00 Å"}, "by_the_learned_potential_alone": {"barrier_without_size_correction_eV": 0.9, "energies_along_the_limiting_hop_without_size_correction_eV": [0.09, 0.31, 0.7, 0.9, 0.73, 0.36, 0.15], "limiting_hop_bows_by_Å": 0.0}}, "ground_state": {"method": "r²SCAN", "program": "dft", "energy_above_hull_meV_per_atom": 4, "magnetic_order": "none"}, "notes_on_the_results": {"notes": ["In PET-MAD the perfect supercell is slightly unstable: relaxed from small random shifts, its atoms end up to 0.08 Å from their sites, and its energy falls by 1.0 meV per atom, or 0.08 eV in all. The hops are those of the distorted supercell, with one of each kind standing for the rest.", "As the potential relaxes it in this supercell, without DFT, the vacancy is lowest at O1. It is 0.03 eV higher at O2, 0.07 eV higher at O3, 0.09 eV higher at O4 and 0.15 eV higher at O5.", "The barrier isn't corrected for the strain between the defect and its periodic copies, which is often worth 0.1 eV. The potential's correction, from a cell of 320 atoms (15.9 Å), wasn't applied, since the potential is too far from HSE06 here.", "For comparison, r²SCAN by the DFT code puts the limiting saddle 0.70 eV above the same form of the vacancy, in the same supercell, where HSE06 has 0.56.", "On the vacancy as r²SCAN had relaxed it, HSE06 found forces of 0.16 eV/Å (rms), and took 2 steps, which moved atoms by up to 0.04 Å. On the saddle as r²SCAN had relaxed it, HSE06 found forces of 0.16 eV/Å (rms), and took 2 steps, which moved atoms by up to 0.05 Å.", "HSE06's barrier was sought only for the easiest path. In the semilocal functional, the easiest path takes 0.67 eV, and joining hops into one network in all three directions takes 0.72 eV, by a calculation that rests partly on structures which only the potential relaxed.", "In the supercell the potential has 0.90 eV for the saddle that limits its own easiest path, and on the same structures, with no atom moved, a second potential, PET-OMat, has 0.85 eV.", "The search follows a limited number of forms and hops, and can miss a lower path. Of 34 candidate hops, 14 were followed to a saddle."]}, "run_times": {"this_property": ["HSE06 single point, 86 runs: from 17 s (40 atoms, 4 k-points) to 88 s (79 atoms, 1 k-point, charged cell) on 16 vCPUs, summing to 71 min.", "r²SCAN single point, 62 runs: from 13 s (40 atoms, 4 k-points) to 25 s (79 atoms, 1 k-point, charged cell) on 4 vCPUs (AMD EPYC), summing to 21 min.", "The learned potential PET-MAD, relaxations and nudged elastic bands for a vacancy's hops (79 atoms, at least 14 paths, minima and saddles relaxed again with 319 atoms): 16 min on 16 vCPUs (AMD EPYC).", "The learned potential PET-MAD, finite-difference Hessian to precondition DFT's steps, 17 runs (79 atoms): 61 s to 2.0 min each on 4 vCPUs (AMD EPYC), summing to 28 min.", "Together these used 27 vCPU-hours."]}}